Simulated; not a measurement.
{"formula": "Y6Ir5Ag", "space_group": "Immm", "property": "electric field gradients and quadrupole couplings", "method": {"name": "r²SCAN", "program": "dft", "known_error": "In our tests on 74 crystals, 83 quadrupole couplings of various elements lay typically 10% from the measured ones, and within 25% four times in five, though small ones can be far off."}, "notes": ["Spin–orbit coupling is left out, which can move the gradients at and beside Ir. In our tests it moved some heavy elements' by next to nothing, and Bi's in Bi₂Se₃ by over half."], "caution": "Some of these results are doubtful; see the notes after them.", "structure": {"cell": {"a": 4.91, "b": 6.768, "c": 14.753}, "sites": [["Y", "4g", 0, 0.2426, 0], ["Y", "8l", 0, 0.2533, 0.3298], ["Ir", "2b", 0, 0.5, 0.5], ["Ir", "4i", 0, 0, 0.1663], ["Ir", "4j", 0.5, 0, 0.3357], ["Ag", "2c", 0.5, 0.5, 0]], "relaxed_in": "r²SCAN", "starting_structure": "a guess, made by putting other elements into another crystal's structure, and relaxing or resizing it with learned potentials"}, "values": {"sites": null}, "ground_state": {"method": "r²SCAN", "program": "dft", "energy_above_hull_meV_per_atom": 7, "magnetic_order": "none"}, "notes_on_the_results": {"notes": ["The gradients are for atoms at rest. Vzz is the tensor's principal value of largest size, in 10²¹ V/m², and η its asymmetry. C_Q is the size of eQVzz/h, for ¹⁹¹Ir, which has spin 3/2 and Q = +816 mb (Stone, IAEA, INDC(NDS)-0833, 2021). A site's number counts its element's sites in the structure's order. None is given as a value, since a gradient at Ir didn't settle.", "The gradient at Ir1 didn't settle, since its Vzz of about −2.46 changes by 0.80 on a coarser mesh of k-points.", "At Ir2, Vzz = −3.54 along b and η = 0.15, so ¹⁹¹Ir has C_Q = 69.9 MHz and its NQR line at 35.1 MHz.", "At Ir3, Vzz = −3.77 along b and η = 0.01, so ¹⁹¹Ir has C_Q = 74.4 MHz and its NQR line at 37.2 MHz.", "By Löwdin's projections, Ir2's d orbitals hold 8.15 electrons, and dxy + dx²−y² − (dxz + dyz)/2 − dz² is +0.04, with z along the axis of Vzz; Ir3's d orbitals hold 8.16 electrons, and dxy + dx²−y² − (dxz + dyz)/2 − dz² is +0.07, with z along the axis of Vzz. These counts move charge from anions to cations, so they compare only between sites with like neighbours, and to about 0.03 electron. A positive imbalance makes Vzz more positive, but uneven p orbitals, which aren't counted, often outweigh it.", "Vzz at other sites: Y1 −3.70, Y2 +2.71, Ag −1.30.", "At another element's site that isn't called unsure, a coarser mesh of k-points may change the gradient by up to a quarter, or by 0.04 × 10²¹ V/m² where it is small."]}, "run_times": {"this_property": ["r²SCAN single point with electric field gradients, 2 runs (12 atoms, 800 eV cutoff): 38 s (432 k-points) and 60 s (960 k-points) on 16 vCPUs (AMD EPYC).", "r²SCAN single point (12 atoms, 432 k-points): 14 s on 16 vCPUs (AMD EPYC).", "Together these used 30 vCPU-minutes."]}}